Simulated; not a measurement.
{"formula": "SrLa", "space_group": "R-3m", "property": "Bader charges", "method": {"name": "r²SCAN, with Bader's analysis of the density", "program": "our DFT code", "known_error": "In our tests on over 100 crystals, our DFT code's and VASP's mean charges of an element differed by 0.01 e in the median, and by about 0.3 e at most, in perchlorates, where our DFT code's match a calculation with all the electrons."}, "notes": ["A Bader charge is not an oxidation state: in a salt it's usually smaller, and in an alloy it also counts how the atoms share the space.", "Our own script averages the atoms' charges, and gives any maximum of the density on a bond between two like atoms of a non-metal or metalloid to those atoms.", "The remaining notes are on the crystal's structure and ground state.", "r²SCAN can give a metal moments that are too large, or that the real one lacks, and can choose the wrong order."], "caution": "Some of these results are doubtful; see the notes after them.", "values": {"mean_charges_e": null}, "structure": {"cell": {"a": 4.026, "c": 40.181}, "sites": [["Sr", "6c", 0, 0, 0.1207], ["La", "6c", 0, 0, 0.3703]], "relaxed_in": "r²SCAN", "starting_structure": "a calculated one from the Alexandria database"}, "ground_state": {"method": "r²SCAN", "program": "our DFT code", "energy_above_hull_meV_per_atom": 66, "magnetic_order": "ferromagnetic", "kind_of_order_is_decided_in_this_method": false}, "notes_on_the_results": {"notes": ["A run for this analysis departs from the ground state's: the energy differs by over 25 meV per atom. So one of the two isn't converged, or they are in different states. For that reason its figures, which follow, don't count as the crystal's values.", "Bader charges, in e, as each element's mean: Sr +0.42 and La −0.42.", "The atoms' regions have mean volumes, in Å³, of: Sr 41.4 and La 52.6.", "The remaining notes are on the crystal's structure and ground state.", "The magnetic order is undecided, since a rougher run with opposed spins, which are slight within the atomic spheres, ended near or below parallel spins and wasn't followed up."]}, "run_times": {"this_property": ["Our DFT code, r²SCAN single point with Bader charges, 2 runs (4 atoms, 1,352 k-points, spin-polarised): 2.3 to 2.5 min each on 16 vCPUs (Intel Xeon)."]}}